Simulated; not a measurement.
{"conductor": "Al3Ti (D022)", "space_group": "I4/mmm (139)", "shape": "a free-standing (101) film with both faces ending in Al that, as cut, lies 0.87 Å above the next layer, of Al", "atoms_in_the_bare_cut's_repeat": "Al7Ti2", "nominal_thickness_nm_at_r²SCAN's_lattice": 0.79, "series": ["The (101) films of Al3Ti (D022) with both faces ending in Al that, as cut, lies 0.87 Å above the next layer, of Al", "Conductors' bare films of about 0.7 nm in thickness"], "about": "The ballistic conductance counts the channels that are open along the current, with the atoms at rest. It's the most that this perfect periodic structure could pass, with ideal contacts, and isn't a resistivity: a real line conducts far less once it's longer than a mean free path, and roughness can scatter its surface's states most.", "method": "Plane-wave PAW DFT in VASP, in r²SCAN, PBEsol and RPBE, at 450 eV, with the datasets Al and Ti_pv, about 15 Å of vacuum and no dipole correction. The structure is r²SCAN's, and in PBEsol and RPBE it's scaled evenly to that method's own bulk volume, without being relaxed again. The self-consistent run, which gives the work function, has a Gaussian smearing of 0.06 eV, and k-points that span 60 Å or more. In its fixed potential we took the bands and their slopes at 348 k-points in r²SCAN, on a mesh that is 2 times as fine near the Fermi level. Our own script then continued each level linearly across its cell of that mesh, found the chemical potential at 300 K, and averaged the number of open channels over the electrons' energies. The bulk's values are calculated likewise, along the same direction. The nominal thickness is that of a layer that holds the conductor's atoms at the bulk's mean volume for an atom. The excess energy is at 0 K, over as much of the bulk crystal as its atoms make, with the rest as Al metal. That is a lower bound, as the conductor may form a richer compound before it can stand beside that element. 1 fΩ m² is 10⁻¹⁵ Ω m², and one quantum is 77.5 µS.", "structure_found_by": "It's a flat cut through the crystal. It keeps r²SCAN's bulk lattice along its plane, in the shortest repeat. PBEsol relaxed all its atoms, both as cut and from a shaken start with no symmetry. The shaken one ended no lower, to within 5 meV, so r²SCAN then relaxed the other. Longer repeats and other packings weren't searched, so it needn't be the lowest form, and a real film might reconstruct or break up. r²SCAN's relaxation has 0.1 eV of smearing, and k-points that span 40 Å or more. With those it also tried a start with parallel moments and one with mixed signs. No moment of 0.1 μB stayed that lowers the cell by 3 meV, so the final runs start with no spin.", "tests": "Our sums gave free electrons' exact conductance within 1% in one, two and three dimensions, but they can miscount at a node or a small gap, usually upwards, unless the mesh there is very fine. Several metals' bulk conductances are within about 1% of those that a second code, our DFT code, gave by another method, and CoSi's and CuAl2's within 3%. A finer mesh moved most tested bulks' by at most about 1%. In seven films, of Cu, Ru, Mo, NiAl, MoP, CoSi and NbAs, a cutoff of 600 eV, 5 Å more vacuum, denser k-points or a finer mesh for the bands moved r²SCAN's conductance by at most 1.1%, its excess energy by 0.4% and its work function by 0.03 eV (0.7%). ", "lab_check": "The conductance hasn't been checked against measurements. The work functions missed our check, on 24 clean faces of ten elements, in films of 1.5 nm or more, against Derry, Kern and Worth's recommended values (as arXiv:1902.07811 quotes them). On average r²SCAN's were 0.28 eV (5.9%) off, PBEsol's 0.20 eV (4.2%) and RPBE's 0.41 eV (8.7%), mostly too low, where our mark was 5%. Their changes between faces were 38 to 43% off, against a mark of 35%, though about 89% had the right sign.", "results": {"r²SCAN": {"ballistic_conductance_along": {"[010]": {"in_quanta_of_2e2_over_h_per_nm_of_width": 4.18, "per_area_of_the_cross_section_per_fOhm_m2": 0.413, "the_bulk's_per_fOhm_m2": 0.551, "over_the_bulk's": 0.749, "quanta_with_the_chemical_potential_shifted_by_eV": {"-0.2": 5.9, "-0.1": 4.95, "+0.1": 3.84, "+0.2": 3.03}, "conductivity_over_the_bulk's_if_all_states_had_one_lifetime": 0.567}, "[1-1-1]": {"in_quanta_of_2e2_over_h_per_nm_of_width": 3.96, "per_area_of_the_cross_section_per_fOhm_m2": 0.391, "the_bulk's_per_fOhm_m2": 0.516, "over_the_bulk's": 0.757, "quanta_with_the_chemical_potential_shifted_by_eV": {"-0.2": 5.11, "-0.1": 4.47, "+0.1": 3.72, "+0.2": 2.73}, "conductivity_over_the_bulk's_if_all_states_had_one_lifetime": 0.542}}, "density_of_states_at_the_chemical_potential_per_eV_and_atom_of_the_conductor": 0.382, "the_bulk's_density_of_states": 0.395, "work_function_eV": 4.05, "excess_energy_eV_per_atom": 0.413, "excess_energy_per_nominal_surface_J_m2": 1.66}, "PBEsol": {"lengths_scaled_by": 0.999, "ballistic_conductance_along": {"[010]": {"in_quanta_of_2e2_over_h_per_nm_of_width": 4.15, "per_area_of_the_cross_section_per_fOhm_m2": 0.41, "the_bulk's_per_fOhm_m2": 0.55, "over_the_bulk's": 0.746, "quanta_with_the_chemical_potential_shifted_by_eV": {"-0.2": 6.04, "-0.1": 4.88, "+0.1": 3.75, "+0.2": 3.31}, "conductivity_over_the_bulk's_if_all_states_had_one_lifetime": 0.557}, "[1-1-1]": {"in_quanta_of_2e2_over_h_per_nm_of_width": 3.97, "per_area_of_the_cross_section_per_fOhm_m2": 0.392, "the_bulk's_per_fOhm_m2": 0.514, "over_the_bulk's": 0.762, "quanta_with_the_chemical_potential_shifted_by_eV": {"-0.2": 5.09, "-0.1": 4.48, "+0.1": 3.78, "+0.2": 3.01}, "conductivity_over_the_bulk's_if_all_states_had_one_lifetime": 0.55}}, "density_of_states_at_the_chemical_potential_per_eV_and_atom_of_the_conductor": 0.417, "the_bulk's_density_of_states": 0.424, "work_function_eV": 4.03, "excess_energy_eV_per_atom": 0.424, "excess_energy_per_nominal_surface_J_m2": 1.71}, "RPBE": {"lengths_scaled_by": 1.0133, "ballistic_conductance_along": {"[010]": {"in_quanta_of_2e2_over_h_per_nm_of_width": 3.96, "per_area_of_the_cross_section_per_fOhm_m2": 0.386, "the_bulk's_per_fOhm_m2": 0.537, "over_the_bulk's": 0.719, "quanta_with_the_chemical_potential_shifted_by_eV": {"-0.2": 6.16, "-0.1": 4.75, "+0.1": 3.72, "+0.2": 3.58}, "conductivity_over_the_bulk's_if_all_states_had_one_lifetime": 0.537}, "[1-1-1]": {"in_quanta_of_2e2_over_h_per_nm_of_width": 3.82, "per_area_of_the_cross_section_per_fOhm_m2": 0.372, "the_bulk's_per_fOhm_m2": 0.503, "over_the_bulk's": 0.74, "quanta_with_the_chemical_potential_shifted_by_eV": {"-0.2": 5.32, "-0.1": 4.44, "+0.1": 3.65, "+0.2": 3.1}, "conductivity_over_the_bulk's_if_all_states_had_one_lifetime": 0.527}}, "density_of_states_at_the_chemical_potential_per_eV_and_atom_of_the_conductor": 0.416, "the_bulk's_density_of_states": 0.438, "work_function_eV": 3.95, "excess_energy_eV_per_atom": 0.365, "excess_energy_per_nominal_surface_J_m2": 1.43}}, "agreement_on_the_conductance_per_area": {"[010]": {"range_across_methods_as_percent_of_their_mean": 7, "it_is": "below the bulk's in every method"}, "[1-1-1]": {"range_across_methods_as_percent_of_their_mean": 5, "it_is": "below the bulk's in every method"}}, "inside_the_film": {"about": "In r²SCAN. The shares of the conductance along [010] weigh each state by its projections on the atoms' spheres, which favour d orbitals.", "layers": 9, "spacings_of_the_top_layers_in_the_bulk_and_here_A": [[0.872, 0.71], [0.872, 0.861], [0.872, 0.938]], "percent_of_the_conductance_by_layer_from_the_top": [["Al", 3.8], ["Al", 1.7], ["Ti", 41.7], ["Al", 1.9], ["Al", 1.8], ["Al", 1.9], ["Ti", 41.7], ["Al", 1.7], ["Al", 3.8]]}, "structure_in_r²SCAN": {"repeat_A": [[3.8223, 0.0, 0.0], [1.9112, 4.6853, 0.0]], "currents'_directions": {"[010]": [1.0, 0.0, 0.0], "[1-1-1]": [0.378, 0.926, 0.0]}, "atoms_A": [["Al", 3.822, 7.425, 7.651], ["Al", 3.822, 4.397, 8.361], ["Ti", 1.911, 6.252, 9.222], ["Al", 3.822, 8.215, 10.16], ["Al", 3.822, 5.465, 11.0], ["Al", 1.911, 7.401, 11.84], ["Ti", 1.911, 4.677, 12.778], ["Al", 3.822, 6.533, 13.639], ["Al", 0.0, 3.505, 14.349]]}, "run_times": ["r²SCAN relaxation of a bulk crystal, in VASP, 4 runs (1 to 4 atoms): 12 to 144 s each on 16 vCPUs (AMD EPYC).", "r²SCAN bands of a bulk crystal, in VASP (4 atoms): 1,360 s on 32 vCPUs (Intel Xeon).", "PBEsol relaxation of a bulk crystal, in VASP, 4 runs (1 to 4 atoms): 6 to 29 s each on 16 vCPUs (AMD EPYC, Intel Xeon).", "PBEsol bands of a bulk crystal, in VASP (4 atoms): 480 s on 32 vCPUs (AMD EPYC).", "RPBE relaxation of a bulk crystal, in VASP, 4 runs (1 to 4 atoms): 6 to 50 s each on 16 vCPUs (AMD EPYC).", "RPBE bands of a bulk crystal, in VASP (4 atoms): 1,020 s on 32 vCPUs (AMD EPYC).", "PBEsol relaxation of a film, in VASP, 2 runs (9 atoms): 270 to 290 s each on 16 vCPUs (AMD EPYC).", "r²SCAN relaxation of a film, in VASP (9 atoms): 481 s on 16 vCPUs (AMD EPYC).", "r²SCAN single point of a film, in VASP, 2 runs (9 atoms): 496 to 985 s each on 16 vCPUs (AMD EPYC, Intel Xeon).", "r²SCAN bands of a film, in VASP (9 atoms): 1,499 s on 16 vCPUs (AMD EPYC).", "r²SCAN single point of a bulk crystal, in VASP, 2 runs (1 to 4 atoms): 20 to 881 s each on 16 vCPUs (AMD EPYC).", "PBEsol bands of a film, in VASP (9 atoms): 699 s on 16 vCPUs (AMD EPYC).", "PBEsol single point of a bulk crystal, in VASP, 2 runs (1 to 4 atoms): 5 to 255 s each on 16 vCPUs (AMD EPYC).", "RPBE bands of a film, in VASP (9 atoms): 1,158 s on 16 vCPUs (Intel Xeon).", "RPBE single point of a bulk crystal, in VASP, 2 runs (1 to 4 atoms): 37 to 217 s each on 16 vCPUs (AMD EPYC)."]}